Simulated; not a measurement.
{"formula": "Co3Pt12Zn", "space_group": "P4/mmm", "property": "orbital make-up of the electronic states", "method": {"name": "r²SCAN, with Löwdin's projections of the states", "program": "our DFT code", "known_error": "In our tests on 61 crystals, our DFT code and VASP agreed within 0.05 eV on a centre and 1 point on a share nine times in ten, but another choice of orbitals often changes a share by 10 to 60% of itself, and typically moves a centre by 0.1 eV, or by 0.3 for an early metal's d and 0.7 for a metal's p."}, "notes": ["Our DFT code projects the states on free atoms' orbitals, made orthogonal by Löwdin's method, and our own script averages over energy, so counts and shares are approximate.", "A shell's centre is the mean energy of the middle 80% of its filled states, over all its element's atoms, and its marks are the means around their 10% and 90% points. Its count includes its share of the bonds, so a formally empty shell has one too.", "In our tests against measurement (in arXiv:1505.05245 and arXiv:2007.11150), r²SCAN put the d states of Zn and Cd 1.6 to 3.2 eV too high.", "Energies are from the Fermi level, and states are counted down to −12 eV, or −17 for Zn 3d. A shell may have gaps between its marks, so its centre is a mean and needn't be a level. Weight in a distant band can pull a mark far out, and the centre too.", "Densities of states are of both spins, and are converged to about 5%, except beside narrow peaks and in dips. Those at the Fermi level are averaged over about 0.1 eV, so beside a steep edge they take in its tail.", "The rest of the states lies in shells that aren't named, such as most elements' outer s, or in no orbital, as between the atoms. Most metals' empty p shells aren't projected on, so their neighbours' counts and shares take in part of that weight.", "These states are calculated without spin–orbit coupling, which would split Pt 5d.", "The remaining notes are on the crystal's structure and ground state.", "r²SCAN can give a metal moments that are too large, or that the real one lacks, and can choose the wrong order."], "caution": "The crystal's structure or ground state is in some doubt; see the notes after the results.", "values": {"filled_shells": {"Co 3d": {"electrons_per_atom": 7.5, "centre_eV": -2.78, "lower_mark_eV": -5.2, "upper_mark_eV": -0.7}, "Pt 5d": {"electrons_per_atom": 9.0, "centre_eV": -3.57, "lower_mark_eV": -6.2, "upper_mark_eV": -1.1}, "Zn 3d": {"electrons_per_atom": 10.0, "centre_eV": -7.24, "lower_mark_eV": -7.6, "upper_mark_eV": -5.9}}, "states_at_the_fermi_level_per_eV_per_atom": 0.81, "mean_states_per_eV_per_atom_in_ranges_from_the_fermi_level": {"−1.5 to 0 eV": 1.07, "−0.3 to 0 eV": 0.79, "0 to 0.3 eV": 0.78, "0 to 1.5 eV": 0.65}, "shares_at_the_fermi_level_percent": {"Pt 5d": 75, "Co 3d": 13, "the rest": 12}, "states_at_the_fermi_level_per_eV_per_atom_of_its_element": {"Co 3d": 0.56, "Pt 5d": 0.81, "Zn 3d": 0.011}}, "structure": {"cell": {"a": 3.878, "c": 15.483}, "sites": [["Co", "1a", 0, 0, 0], ["Co", "2g", 0, 0, 0.25], ["Pt", "1c", 0.5, 0.5, 0], ["Pt", "1d", 0.5, 0.5, 0.5], ["Pt", "2h", 0.5, 0.5, 0.2491], ["Pt", "4i", 0, 0.5, 0.1245], ["Pt", "4i", 0, 0.5, 0.3733], ["Zn", "1b", 0, 0, 0.5]], "relaxed_in": "r²SCAN", "starting_structure": "a calculated one from the Alexandria database"}, "ground_state": {"method": "r²SCAN", "program": "our DFT code", "energy_above_hull_meV_per_atom": 0, "magnetic_order": "ferromagnetic", "kind_of_order_is_decided_in_this_method": false}, "notes_on_the_results": {"notes": ["Within 1.5 eV of the Fermi level the density of states, per eV and atom and averaged over about 0.1 eV, is highest (1.71) at the lower end of that range. Within 1.5 eV of the Fermi level it is lowest (0.30) at the upper end of that range.", "The remaining notes are on the crystal's structure and ground state.", "The magnetic order is undecided, since the lowest states are too close to rank with confidence."]}, "run_times": {"this_property": ["Our DFT code, r²SCAN single point with density of states (16 atoms, 243 k-points, 1,445-point k-mesh for the density of states, spin-polarised): 65 s on 16 vCPUs (AMD EPYC)."]}}